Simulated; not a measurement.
{"formula": "Sc2RuGa", "space_group": "P4/mmm", "property": "Mössbauer parameters", "of": {"nucleus": "99Ru"}, "method": {"name": "r²SCAN", "program": "dft", "known_error": "In our tests its isomer shifts missed 11 measured ones by 0.06 mm/s on average, of a range of 1.9."}, "notes": ["The parameters are for atoms at rest. Velocities are for the γ ray of 89.4 keV. The coupling is eQVzz, for the excited level's tabulated quadrupole moment Q of +231 mb (Stone, IAEA, INDC(NDS)-0833, 2021).", "The isomer shift is against Ru metal, from the density at the nucleus by a straight line that is fitted to the measured shifts of 11 sites. Four of those are complex ions, which we calculated in salts of our own choice. We haven't compared this nucleus's calculated couplings with measured ones."], "structure": {"cell": {"a": 3.289, "c": 6.481}, "sites": [["Sc", "2g", 0, 0, 0.2328], ["Ru", "1c", 0.5, 0.5, 0], ["Ga", "1d", 0.5, 0.5, 0.5]], "relaxed_in": "r²SCAN", "starting_structure": "a calculated one from the Open Quantum Materials Database"}, "values": {"sites": {"Ru": {"isomer_shift_mm_per_s": -0.06, "quadrupole_coupling_mm_per_s": 0.48, "Vzz_1e21_V_per_m2": 6.19, "asymmetry": 0, "Vzz_axis": "along c"}}}, "ground_state": {"method": "r²SCAN", "program": "dft", "energy_above_hull_meV_per_atom": 0, "magnetic_order": "none"}, "notes_on_the_results": {"notes": ["By Löwdin's projections, Ru's d orbitals hold 7.50 electrons, and dxy + dx²−y² − (dxz + dyz)/2 − dz² is +0.03, with z along the axis of Vzz. These counts move charge from anions to cations, so they compare only between sites with like neighbours, and to about 0.03 electron. A positive imbalance makes Vzz more positive, but uneven p orbitals, which aren't counted, often outweigh it."]}, "run_times": {"this_property": ["r²SCAN single point with electric field gradients (4 atoms, 13,824 k-points): 11 s on 16 vCPUs (AMD EPYC).", "r²SCAN single point with electric field gradients (4 atoms, 5,776 k-points): 16 s on 4 vCPUs (AMD EPYC).", "r²SCAN single point (4 atoms, 2,800 k-points): 15 s on 4 vCPUs (AMD EPYC).", "Together these used 5.0 vCPU-minutes."]}}